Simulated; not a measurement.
{"formula": "CdMoO2(PO4)", "space_group": "P2_1/c", "property": "dielectric response", "method": {"name": "r²SCAN+U (U = 2.7 eV on Mo) finite displacements for the vibrations and the Born charges, by forces and Berry phases, and HSE06 perturbation theory for the electronic permittivity, at 0 K, in its magnetic order", "program": "dft", "known_error": "In our tests of this method on magnetic insulators in which HSE06 gave a value, most of them with a U, the electronic permittivity was typically 5% from the measured one (12 crystals, whose mean errors reached 10%), and the static one typically 7% (15, many measured at room temperature, whose mean errors reached 21%), but no tested crystal had a moment on a 4d or 5d metal."}, "notes": ["Perturbation theory here doesn't take r²SCAN with spin, so the electronic permittivity is HSE06's, on the same structure.", "The indices and the reflectance, at normal incidence, hold well below the gap and above the vibrations, and the polarisability is by Clausius and Mossotti's relation. A single permittivity is a mean over directions, and the single index and the reflectance follow from the mean electronic permittivity. The principal indices are listed lowest first, and the birefringence is their spread.", "Tensors have x along a and y in the plane of a and b, and a Born tensor is that of the atom at its site's listed position, with a row for each direction of the field. An element's sites are numbered in the structure's order.", "The listed frequencies are harmonic, at Γ and transverse, with each degenerate set given once. Stability away from Γ wasn't calculated.", "The remaining notes are on the crystal's structure and ground state.", "The gap in r²SCAN+U may be too narrow, but a U on Mo or W can also open a gap in a crystal that is really a metal.", "r²SCAN+U can choose the wrong magnetic order, or give one to a crystal that really has none.", "A U can give moments to a compound with one d electron that really has none, as it does the metal SrVO₃, and VO₂, whose ions really pair."], "caution": "The crystal's structure or ground state is in some doubt; see the notes after the results.", "values": {"static_permittivity": 10.0, "electronic_permittivity": 3.5, "ionic_permittivity": 6.52, "refractive_index": 1.87, "principal_refractive_indices": [1.846, 1.871, 1.896], "birefringence": 0.05, "reflectance_below_the_gap": 0.092, "electronic_polarisability_Å3_per_formula_unit": 12.6, "static_permittivity_tensor": [[10.2, 0, -0.49], [0, 10.1, 0], [-0.49, 0, 9.77]], "electronic_permittivity_tensor": [[3.41, 0, -0.01], [0, 3.5, 0], [-0.01, 0, 3.6]], "born_charges_e": [{"site": "Cd", "mean": 2.72, "tensor": [[2.44, 0.05, 0.25], [0.05, 2.89, -0.39], [0.01, -0.16, 2.84]]}, {"site": "Mo", "mean": 4.98, "tensor": [[4.88, 0.93, -0.28], [0.81, 4.68, -0.67], [0.29, -0.55, 5.38]]}, {"site": "P", "mean": 4.13, "tensor": [[4.49, 0.08, 0.14], [0.15, 4.17, 0.19], [-0.27, 0.64, 3.74]]}, {"site": "O1", "mean": -2.14, "tensor": [[-2.84, 0.75, -1.18], [0.86, -1.42, 0.58], [-1.29, 0.59, -2.16]]}, {"site": "O2", "mean": -1.94, "tensor": [[-1.61, -0.18, 0.52], [-0.3, -1.68, 0], [0.67, 0.02, -2.51]]}, {"site": "O3", "mean": -1.61, "tensor": [[-2.02, 1.12, -0.7], [1.08, -1.72, 0.57], [-0.34, 0.27, -1.08]]}, {"site": "O4", "mean": -2.06, "tensor": [[-1.27, -0.68, -0.1], [-0.72, -3.24, -0.45], [-0.27, -0.72, -1.67]]}, {"site": "O5", "mean": -2.0, "tensor": [[-1.49, 0.51, 0.67], [0.3, -2.18, 0.55], [0.56, 0.62, -2.33]]}, {"site": "O6", "mean": -2.09, "tensor": [[-2.57, -0.89, 0.67], [-0.82, -1.49, 0.16], [0.65, 0.36, -2.2]]}], "infrared_active_frequencies_cm-1": [72, 77, 84, 99, 105, 127, 132, 135, 145, 150, 162, 195, 203, 208, 209, 233, 234, 239, 248, 266, 267, 276, 306, 315, 344, 351, 359, 406, 424, 473, 493, 516, 519, 557, 561, 567, 578, 623, 631, 646, 666, 916, 928, 946, 953, 982, 1008, 1034, 1042, 1098, 1105], "permittivity_that_each_adds": [0.03, 0.07, 0.2, 0.0, 0.41, 0.12, 0.04, 0.39, 0.62, 0.53, 0.31, 0.0, 0.05, 0.03, 0.27, 0.41, 0.06, 0.05, 0.14, 0.14, 0.22, 0.33, 0.05, 0.06, 0.01, 0.41, 0.0, 0.01, 0.04, 0.07, 0.02, 0.03, 0.21, 0.09, 0.03, 0.11, 0.0, 0.01, 0.01, 0.1, 0.11, 0.11, 0.21, 0.05, 0.04, 0.07, 0.06, 0.03, 0.05, 0.0, 0.11], "other_optical_frequencies_cm-1": [68, 79, 95, 95, 101, 106, 113, 120, 130, 145, 157, 158, 175, 177, 204, 211, 214, 220, 230, 234, 238, 257, 284, 294, 313, 321, 321, 323, 358, 396, 408, 424, 466, 486, 503, 506, 529, 534, 559, 568, 627, 634, 646, 663, 912, 927, 938, 944, 982, 1012, 1041, 1086, 1130, 1158], "highest_polar_longitudinal_frequency_cm-1": 1180}, "structure": {"cell": {"a": 4.907, "b": 8.565, "c": 11.643, "beta": 108.97}, "sites": [["Cd", "4e", 0.1751, 0.1711, 0.0771], ["Mo", "4e", 0.4929, 0.0921, 0.3877], ["P", "4e", 0.1827, 0.056, 0.7906], ["O", "4e", 0.0894, 0.5167, 0.8123], ["O", "4e", 0.1594, 0.0169, 0.9152], ["O", "4e", 0.2233, 0.717, 0.0621], ["O", "4e", 0.2392, 0.2315, 0.7761], ["O", "4e", 0.3732, 0.1081, 0.5359], ["O", "4e", 0.4447, 0.5378, 0.2771]], "relaxed_in": "r²SCAN+U (U = 2.7 eV on Mo)", "starting_structure": "a calculated one from the Materials Project"}, "ground_state": {"method": "r²SCAN+U", "program": "dft", "energy_above_hull_meV_per_atom": 0, "magnetic_order": "antiferromagnetic"}, "notes_on_the_results": {"notes": ["Of the 6.52 that the ions add to the mean permittivity, 0.62 comes from the vibration at 145 cm⁻¹ (kinetic energy 44% Cd, 29% Mo and 25% O) and 0.53 from that at 150 cm⁻¹ (45% O, 27% Mo and 24% Cd). The lowest vibration that adds 0.1 or more is at 84 cm⁻¹ (86% Cd), and adds 0.20. The polar vibrations' mean frequency, weighted by what each adds and taken over inverse squares, is 180 cm⁻¹. That leaves out those under 84 cm⁻¹, which together add only 0.10.", "The lowest optical vibration's kinetic energy is 72% Cd, 14% O and 12% Mo, and the highest one's 61% O and 39% P.", "The structure's symmetry forbids piezoelectricity.", "For comparison, the crystal was relaxed again and calculated wholly in PBEsol, with a U of 4.38 eV on Mo. Its volume there is 0.3% smaller. Its gap on the k-mesh is then 2.60 eV. That gives a mean electronic permittivity of 3.96 and a static one of 10.8, with the lowest vibration at 67 cm⁻¹. That relaxation, and any run in PBEsol with phonons or Berry phases, count in this record's times, but not in its values.", "The remaining notes are on the crystal's structure and ground state.", "A U works against bonds between atoms of Mo or W, and favours moments in their place. In this crystal, atoms of Mo or W have moments, and their polyhedra share edges or faces. Not all such neighbours really bond. But if these do, their moments, their couplings and the gap may be false, and a form with shorter bonds may be more stable. An oxide may also seem much more stable than it is: of 36 with such moments, the U lowered the energy above the hull in 28, and by over 100 meV per atom in 11."]}, "run_times": {"this_property": ["r²SCAN+U finite-difference Γ-point phonons with their ground state (36 atoms, 32 k-points, spin-polarised): 67 min on 16 vCPUs (Intel Xeon).", "r²SCAN+U single point with Berry-phase polarisation, 55 runs (36 atoms, 72 k-points, spin-polarised): 59 s to 2.5 min each on 16 vCPUs (Intel Xeon), summing to 1.7 h.", "HSE06 single point (36 atoms, 12 k-points, spin-polarised): 11 min on 16 vCPUs (Intel Xeon).", "HSE06 DFPT permittivity and Born charges with their ground state (36 atoms, 12 k-points, further k-points of its own for the field's response, spin-polarised): 20 min on 32 vCPUs (Intel Xeon).", "PBEsol+U single point, 3 runs (36 atoms, spin-polarised): from 16 s (24 k-points) to 89 s (96 k-points) on 16 vCPUs (Intel Xeon), summing to 2.1 min.", "PBEsol+U search for the lowest filling of the orbitals (36 atoms, 6 k-points, spin-polarised, light settings): 89 s on 4 vCPUs (Intel Xeon).", "PBEsol+U relaxation (36 atoms, 24 k-points, spin-polarised, 6 steps): 67 s on 16 vCPUs (Intel Xeon).", "PBEsol+U single point with band energies, 3 runs (36 atoms, 96 k-points, spin-polarised): from 74 s (bands at 15 k-points) to 1.8 min (bands at 89 k-points) on 16 vCPUs (Intel Xeon), summing to 4.3 min.", "PBEsol+U DFPT Γ-point phonons, permittivity and Born charges with their ground state (36 atoms, 32 k-points, further k-points of its own for the field's response, spin-polarised): 12 min on 16 vCPUs (Intel Xeon).", "Together these used 64 vCPU-hours."]}}